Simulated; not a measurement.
{"formula": "Ba3SiS5", "space_group": "I4/mcm", "property": "relaxed structure and formation energy", "method": {"name": "r²SCAN+rVV10", "program": "dft"}, "notes": ["A learned potential took the relaxation's first steps, and DFT finished it. No distortion of lower symmetry was looked for, except any that an order of spins or orbitals brings, so the crystal may be unstable against one.", "The hull is built from a list of measured and predicted phases of these elements, in the same method. Most of those were relaxed by a learned potential and then loosely by DFT, which in a few left the potential's cell as it was.", "A label such as Ba1 counts that element's sites, in the structure's order.", "The formation energy is relative to bcc Ba, diamond Si and orthorhombic S₈.", "The gap in r²SCAN+rVV10 is typically 20 to 30% too narrow, by our tests."], "values": {"formation_energy_eV_per_atom": -2.033, "energy_above_hull_meV_per_atom": 21, "cohesive_energy_eV_per_atom": 5.02, "band_gap_eV": 2.53, "gap_is_direct": true, "least_direct_gap_eV": 2.53, "density_g_per_cm3": 4.17, "volume_Å3_per_atom": 26.55, "magnetic_order": "none", "dimensions_of_bonding": 3, "is_polar": false, "nearest_neighbours_Å": {"Si–S": 2.11, "Ba–S": 3.11}, "neighbours": {"Ba1": "10 S (2 at 3.36 and 8 at 3.49 Å)", "Ba2": "8 S (2 at 3.11, 2 at 3.15 and 4 at 3.32 Å)", "Si": "4 S at 2.11 Å [SiS₄ tetrahedron, angles 105 to 112°]", "S1": "6 Ba (4 at 3.15 and 2 at 3.36 Å)", "S2": "1 Si at 2.11 Å and 5 Ba (1 at 3.11, 2 at 3.32 and 2 at 3.49 Å)"}, "shortest_distances_of_other_pairs_Å": {"Ba–Si": 3.9, "Ba–Ba": 3.94}, "lowest_mixture_of_other_formulas": [{"formula": "Ba2SiS4", "space_group": "P2_1/m", "share_of_atoms": 0.778, "formation_energy_eV_per_atom": -1.919, "structure_is_by_analogy": true}, {"formula": "BaS", "space_group": "Fm-3m", "share_of_atoms": 0.222, "formation_energy_eV_per_atom": -2.448, "structure_is_from": "the Materials Project"}], "energy_above_that_mixture_meV_per_atom": 3}, "measured": ["Measured on Ba3SiS5 (Pnma): density 4.04 g/cm³ (X-ray diffraction).", "Measured on Ba3SiS5 (Pnma): volume 27.44 Å³/atom (diffraction)."], "structure": {"cell": {"a": 8.428, "c": 13.456}, "sites": [["Ba", "4a", 0, 0, 0.25], ["Ba", "8h", 0.1654, 0.6654, 0], ["Si", "4b", 0, 0.5, 0.25], ["S", "4c", 0, 0, 0], ["S", "16l", 0.1409, 0.6409, 0.3453]], "relaxed_in": "r²SCAN+rVV10", "before_relaxation": {"source": "a calculated one from the Alexandria database", "space_group": "I4/mcm", "cell": {"a": 8.574, "c": 13.545}, "sites": [["Ba", "4a", 0, 0, 0.25], ["Ba", "8h", 0.1667, 0.6667, 0], ["Si", "4b", 0, 0.5, 0.25], ["S", "4c", 0, 0, 0], ["S", "16l", 0.1392, 0.6392, 0.3453]]}}, "notes_on_the_results": {"notes": ["Through its 10 S, Ba1 shares faces with 8 Ba, edges with 4 Ba and 4 Si, and corners with 10 Ba. Through its 8 S, Ba2 shares faces with 9 Ba, edges with 2 Si, and corners with 6 Ba and 2 Si. Through its 4 S, Si shares edges with 8 Ba, and corners with 4 Ba.", "The crystal lies 21 meV per atom above another structure of this formula, a measured one (COD 2107161) in space group Pnma. That structure has a formation energy of −2.054 eV per atom and 26.9 Å³ per atom, and is listed with 36 atoms in its primitive cell. On its own mesh of k-points, that structure's gap is 3.2 eV in r²SCAN+rVV10.", "No moments survive from a start with parallel spins.", "The band gap is direct, at the zone-boundary point k = (0, 0, 1). Here k is in the reciprocal axes of the conventional cell."], "on_the_method": {"known_error": "On compounds with a large volume per atom in our tests, it missed measured formation enthalpies by 0.06 eV per atom and volumes by 1.7% on average. Its competing phases and elements may have used any of our builds. Put on one zero, their energies agreed within 0.13 meV per atom in nine of ten, but about one magnetic run in fifty ended in another state."}}, "run_times": {"relaxation_and_ground_state": ["The learned potential PET-MAD, first guess at the structure, which DFT may not use (18 atoms): 15 s on 4 vCPUs (Intel Xeon).", "r²SCAN+rVV10 single point (18 atoms, 3×3×3 k-mesh, spin-polarised): 16 s on 4 vCPUs (AMD EPYC).", "r²SCAN+rVV10 single point (18 atoms, 5×5×5 k-mesh): 8 s on 16 vCPUs (AMD EPYC).", "r²SCAN+rVV10 relaxation (18 atoms, 3×3×3 k-mesh, 5 steps): 9 s on 16 vCPUs (AMD EPYC).", "r²SCAN+rVV10 single point with band energies, 2 runs (18 atoms, 3×3×3 k-mesh): 9 s (bands at 37 k-points) and 9 s (bands at 17 k-points) on 16 vCPUs (AMD EPYC).", "Together these used 11 vCPU-minutes."]}}